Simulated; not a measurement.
{"film": "amorphous In–Zn oxide (In:Zn = 1:2)", "defect": "an oxygen vacancy", "method": "Plane-wave PAW DFT in VASP 6.6.1, with the potentials In_d, Ga_d_GW, Zn, O and H, at 450 eV, in a periodic amorphous cell of about 72 metal atoms, made self-consistent at the one k-point (¼, ¼, ¼). Each run begins with a rough one in PBEsol, which in a charged cell gives a BRMIX warning, as it starts from neutral atoms. Every run is a single point at a structure that r²SCAN relaxed in our DFT code, in a cell that a learned potential had quenched. A defect's structure is a minimum from a search about one site. It needn't be the lowest there, nor its charge the stable one. The cell has one defect for about 100 O, and a uniform background cancels any charge. Its O are matched to the perfect film's by the least movement, which also names any vacant site, and a distance from the defect is from the nearest of that site and its H. r²SCAN and LAK are meta-GGAs, and HSE06 is a screened hybrid. A quadrupole coupling, as NMR sees it, is C_Q = eQV_zz/h, where V_zz is the largest principal value in size of the electric field gradient at the nucleus, with the atoms at rest and no spin. η is that tensor's asymmetry, from 0 to 1, and near 1 the sign of C_Q means little. Q is 2.85783 for ²H, −25.58 for ¹⁷O, 772 for ¹¹⁵In, 107 for ⁷¹Ga and 122 for ⁶⁷Zn, in mb (Pyykkö, Mol. Phys. 116, 1328, 2018), the last good to 8%. The cores are frozen, so their polarisation is left out. The atoms described are any H, any hydroxyl's O, the nearest metal to any H on metal and, where electrons are trapped, the nearby metal or pair of metals whose spheres gain most s electrons in r²SCAN. Beside an H, those must also match the metals that hold the electrons in our DFT code. If that leaves no O or no metal, the most changed one is added, which is that within 4 Å whose 1s level the defect moves most, up or down. In, Ga and Zn count as bonded to O within 2.65, 2.35 and 2.5 Å, and to H within 2.45, 2.2 and 2.25, and H to O within 1.3.", "film's_making": "The film is modelled by 7 cubic, periodic and stoichiometric cells of 156 atoms, with no surface and no hydrogen of their own. A learned potential cooled each from a melt, at 10 K/ps from 1,900 to 700 K, at no pressure. 1 more of this film's cells was dropped for beginning to crystallise. r²SCAN relaxed the cells to zero pressure, though a cube keeps a shear stress of about 1 GPa, and aged them: it put a vacancy (neutral, and +2) or a proton at each O, or a hydride beside each metal atom, relaxed, undid that and relaxed again, and kept any form that was over 0.04 eV lower with no O–O or metal–metal bond. A wider search can still find lower ones. A sputtered or ALD film isn't made so, and its structure may differ.", "known_errors": "Against PySCF's r²SCAN with all electrons in 11 small molecules, the gradients at In, Ga and Zn were on average 10 to 12% too small with the usual potentials, and 2 to 4% with semicore ones, which free the next s and p shells. With either they were about 4% too small at O, and 3% too large at H. In four cells of amorphous InGaZnO₄, semicore potentials raised In's by 10%, Ga's by 9% and Zn's by 4%. No value here is corrected for that. In five defects' cells with the usual potentials, a cutoff of 600 eV or four k-points moved an element's in r²SCAN by under 1% on average. No larger cell was tried, and no second code has repeated a film.", "lab_check": "Against seven measured couplings of Zn, Ga and O in crystalline oxides and hydroxides, r²SCAN's median miss was 20%, which misses our bar of 15%, LAK's 20% and HSE06's 18%. r²SCAN's were 20 to 26% too small at three Ga, 43% at the one Zn, and up to 17% too large at three O. With semicore potentials, which we tried afterwards, its median miss was 18%. We found none at In or H, or in a film.", "series": "Quadrupole couplings: oxygen vacancies in amorphous In–Zn oxide (In:Zn = 1:2)", "cell": {"name": "cell 5, site 81", "atoms_with_no_defect": "In24 Zn48 O84", "side_Å": 12.48, "film's_density_g/cm³": 6.17}, "charge": "+2", "metals_about_the_vacant_site_in_the_perfect_film": "In3Zn", "atoms_within_4_Å_of_the_defect_or_described_below,_by_their_numbers_in_this_cell,_xyz_in_Å": "the vacant site: 0.00 0.00 0.00; In 7: 2.15 -0.13 -0.42; Zn 65: -1.71 1.22 0.70; O 129: 1.61 -0.98 1.54; In 21: -0.46 -1.66 1.75; O 145: 1.29 1.24 -1.81; In 17: -0.70 0.59 -2.38; O 149: -2.37 0.45 -0.95; O 118: -1.55 0.12 2.24; O 136: 1.71 -1.95 -1.28; O 114: -0.76 2.80 0.17; O 79: -0.93 -1.50 -2.45; O 93: 2.46 1.62 0.73; Zn 48: -2.50 -1.53 -1.26; Zn 28: 1.94 0.78 2.45; O 100: -2.32 -2.22 0.52; In 4: 1.32 3.14 -0.64; O 102: 0.19 -3.44 0.93; Zn 30: 0.34 -2.98 -2.16; Zn 58: 0.01 3.24 2.03; O 101: 0.70 1.90 3.32; O 138: -1.05 2.59 -2.75", "about_this_form": ["The film doesn't go back once this defect is undone, so its changes include a lasting rearrangement."], "nuclei": [{"nucleus": "¹⁷O of atom 149", "is": "the most changed O within 4 Å", "neighbours_(and_how_many_O_each_metal_has)": "Zn at 1.93 Å (3 O), Zn at 2.01 Å (4 O), In at 2.18 Å (6 O), In at 2.20 Å (5 O)", "from_the_defect_Å": 2.59, "in_the_perfect_film": "Zn at 1.97 Å (4 O), Zn at 1.98 Å (4 O), In at 2.10 Å (6 O), In at 2.27 Å (6 O)", "moved_from_there_Å": 0.17, "in_the_perfect_film_in_r²SCAN": {"C_Q_MHz": 3.24, "η": 0.47}, "C_Q_MHz": {"r²SCAN": 3.33, "LAK": 3.18, "HSE06": 3.48}, "η": {"r²SCAN": 0.47, "LAK": 0.46, "HSE06": 0.52}}, {"nucleus": "⁶⁷Zn of atom 65", "is": "the most changed metal within 4 Å", "neighbours": "O at 1.90, 1.91 and 1.93 Å; nearest metal Zn at 2.97 Å", "from_the_defect_Å": 2.21, "in_the_perfect_film": "O at 1.96, 1.96, 1.98 and 1.99 Å; nearest metal Zn at 2.88 Å", "moved_from_there_Å": 0.25, "in_the_perfect_film_in_r²SCAN": {"C_Q_MHz": 13.3, "η": 0.53}, "C_Q_MHz": {"r²SCAN": 48.5, "LAK": 49.4, "HSE06": 49.1}, "η": {"r²SCAN": 0.23, "LAK": 0.22, "HSE06": 0.25}}], "other_atoms_within_4_Å": {"columns": "the atom (and its neighbours), its distance from the defect in Å, C_Q in MHz in the perfect film in r²SCAN, the same here in r²SCAN, LAK and HSE06, and η here in r²SCAN", "rows": ["In 7 (5 O, was 6 O) 2.19 -171 -254 -252 -268 0.92", "O 129 (In2Zn2) 2.43 -1.57 2.37 2.41 2.46 0.99", "In 21 (5 O) 2.45 -276 258 254 274 0.91", "O 145 (In4) 2.54 1.88 -1.60 -1.68 1.61 0.94", "In 17 (5 O, was 6 O) 2.55 -224 266 264 282 0.92", "O 118 (InZn3, was Zn4) 2.73 2.16 2.69 2.54 2.84 0.38", "O 136 (In3Zn) 2.89 -2.99 -3.64 -3.43 -3.76 0.68", "O 114 (InZn3) 2.91 3.79 3.58 3.45 3.71 0.25", "O 79 (In2Zn2) 3.02 -3.58 -4.00 -3.77 -4.24 0.13", "O 93 (In3Zn) 3.03 -1.92 -1.41 -1.34 -1.48 0.45", "Zn 48 (4 O) 3.19 -13.6 -19.1 -19.4 -20.0 0.40", "Zn 28 (4 O) 3.22 26.2 24.6 25.1 25.1 0.49", "O 100 (In2Zn2) 3.25 -2.70 -3.15 -3.02 -3.26 0.60", "In 4 (6 O) 3.47 -95 -146 -145 -153 0.37", "O 102 (In3) 3.57 4.25 4.94 4.56 5.20 0.68", "Zn 30 (5 O) 3.70 27.2 27.0 27.7 27.4 0.30", "Zn 58 (4 O) 3.83 20.9 20.8 21.2 20.9 0.75", "O 101 (InZn3) 3.88 -1.28 -1.01 -1.02 -0.98 0.39", "O 138 (In2Zn) 3.92 4.61 4.56 4.25 4.82 0.04"]}, "run_times": ["r²SCAN ground state, with core levels and field gradients, in VASP, 2 runs (155 to 156 atoms): 555 to 573 s each on 16 vCPUs (AMD EPYC).", "LAK ground state, with core levels and field gradients, in VASP (155 atoms): 753 s on 16 vCPUs (AMD EPYC).", "HSE06 ground state, with core levels and field gradients, in VASP (155 atoms): 3,024 s on 16 vCPUs (AMD EPYC)."]}